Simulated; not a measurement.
{"formula": "La3ScS6", "space_group": "R-3", "property": "band gap", "method": {"name": "HSE06, without phonons or spin–orbit coupling, but for the values that name the coupling", "program": "dft", "known_error": "In our tests on 150 semiconductors to which it gave 1 to 4 eV, HSE06 missed the measured gap by 0.3 eV on average, and was up to about 1 eV too narrow in ionic ones."}, "notes": ["Coordinates of k are in the reciprocal axes of the conventional cell."], "caution": "The crystal's structure or ground state is in some doubt; see the notes after the results.", "structure": {"cell": {"a": 11.841, "c": 13.521}, "sites": [["La", "18f", 0.0484, 0.2715, 0.1965], ["Sc", "3a", 0, 0, 0], ["Sc", "3b", 0, 0, 0.5], ["S", "18f", 0.0263, 0.1996, 0.3994], ["S", "18f", 0.0309, 0.1892, 0.8886]], "relaxed_in": "r²SCAN+rVV10", "starting_structure": "a calculated one from the Alexandria database"}, "values": {"band_gap_eV": 3.5, "gap_type": "indirect", "valence_top_at": "Γ", "conduction_bottom_at": "zone-boundary point k = (0.5, 0, 0.5)", "least_direct_gap_eV": 3.57, "least_direct_gap_at": "zone-boundary point k = (0.5, 0.5, 0)", "band_gap_with_spin_orbit_eV": 3.48}, "ground_state": {"method": "r²SCAN+rVV10", "program": "dft", "energy_above_hull_meV_per_atom": 77, "band_gap_eV": 2.82, "magnetic_order": "none"}, "notes_on_the_results": {"notes": ["The gap with spin–orbit coupling is HSE06's, less the 0.02 eV that the coupling takes from the gap in r²SCAN on this structure.", "The remaining notes are on the crystal's structure and ground state.", "The crystal lies 77 meV per atom above another structure of this formula, one built by analogy with a form of Gd₃ScS₆, in space group Pnnm."]}, "run_times": {"this_property": ["HSE06 single point with band energies (20 atoms, 3×3×3 k-mesh, bands at 3 k-points): 35 s on 16 vCPUs (AMD EPYC).", "r²SCAN single point (20 atoms, 3×3×3 k-mesh): 11 s on 4 vCPUs (AMD EPYC).", "r²SCAN single point (20 atoms, 81 k-points): 11 s on 16 vCPUs (AMD EPYC).", "r²SCAN single point with band energies, 3 runs (20 atoms, 3×3×3 k-mesh): from 13 s (bands at 35 k-points) to 14 s (bands at 38 k-points) on 16 vCPUs (AMD EPYC), summing to 41 s.", "r²SCAN+SOC single point with band energies (20 atoms, 3×3×3 k-mesh, with a search for the band edges over many further k-points): 21 s on 16 vCPUs (AMD EPYC).", "Together these used 30 vCPU-minutes.", "Of these, the runs added for a study of the band edges with spin–orbit coupling (methods run: r²SCAN, r²SCAN+SOC) used 20 vCPU-minutes.", "A calculation may also rest on runs that weren't added for it."]}}